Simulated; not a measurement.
{"formula": "Zr2Rh3Pt3", "space_group": "Pmmm", "property": "optical response and colour of a metal", "method": {"name": "r²SCAN", "program": "dft", "known_error": "In our tests on 21 metals, its reflectance near 633 nm missed the measured one by 4 percentage points in the median, but by 19 to 28 in copper, TiN and AuAl₂, and in an earlier test by 38 in VN."}, "notes": ["The spectrum is that of independent particles, without local fields or spin–orbit coupling. The free electrons' damping isn't calculated, but taken as 0.1 eV. The transitions between bands are smeared by 0.1 eV, and their lifetimes, which would smooth peaks and dips, are left out.", "A reflectance is a flat surface's at normal incidence, and the colour is that of its mirror reflection in daylight. They and ε are means over polarisations. The film is free-standing and has that mean ε, and the sunlight is AM1.5G. The sphere is far smaller than the wavelength, and a value for a range is a mean over photon energy.", "The lowest plasmon is taken as the first energy at which ε₁ rises through zero with an ε₂ under 2, or under 5 if that zero is sharp. The strongest peak of energy loss can lie far higher. Over 8 eV ε₁ often grazes zero, so the plasmon can be many eV wide, and another zero could have counted. Its energy hasn't been tested against measurement."], "structure": {"cell": {"a": 3.971, "b": 4.02, "c": 7.844}, "sites": [["Zr", "2q", 0, 0, 0.245], ["Rh", "1b", 0.5, 0, 0], ["Rh", "1d", 0.5, 0, 0.5], ["Rh", "1e", 0, 0.5, 0], ["Pt", "1g", 0, 0.5, 0.5], ["Pt", "2t", 0.5, 0.5, 0.2484]], "relaxed_in": "r²SCAN", "starting_structure": "a calculated one from the Alexandria database"}, "values": {"unscreened_plasma_energy_of_free_electrons_eV": 5.0, "least_unscreened_plasma_energy_over_polarisations_eV": 4.69, "polarisation_of_plasmon_and_onset": "along b", "lowest_plasmon_eV": 12.99, "interband_onset_eV": null, "reflectance_percent": {"450 nm": 58, "550 nm": 54, "633 nm": 51, "650 nm": 51}, "permittivity_at_633_nm": {"ε1": 14, "ε2": 23}, "interband_ε2": {"0.5 eV": 19, "0.75 eV": 33, "1 eV": 29, "1.25 eV": 24, "1.5 eV": 21, "2 eV": 23, "3 eV": 30, "5 eV": 9.4}, "colour_CIELAB": {"L*": 79, "a*": -3, "b*": -4, "C*": 5}, "sunlight_absorbed_by_an_opaque_piece_percent": 43, "daylight_through_a_10_nm_film_percent": 15, "width_of_hyperbolic_range_eV": 0.0, "absorption_of_a_small_sphere_in_water_um2_per_um3": {"400 to 700 nm": 7.4, "700 to 1350 nm": 4.8}, "mean_interband_ε2_from_800_to_2500_nm": 26}, "ground_state": {"method": "r²SCAN", "program": "dft", "energy_above_hull_meV_per_atom": 0, "magnetic_order": "none"}, "notes_on_the_results": {"notes": ["The free electrons' plasma energy is 5.00 eV (5.1 along a, 5.2 along b and 4.7 along c). The plasmon is given for light polarised along b, where the crystal conducts best. That polarisation's ε₁ first rises through zero at 1.24 eV, but with an ε₂ of 24 that is too damped to count as a plasmon. The lowest zero that is sharp, or has little loss, is the plasmon at 12.99 eV.", "Up to 8 eV, the mean ε₂ of the transitions between bands has local peaks of 33 at 0.8 eV and 33 at 2.4 eV. For light polarised along b, the ε₂ of the transitions between bands is already over 1 at 0.3 eV, the lowest energy that is looked at, so no onset is given. A clear window, in which it stays under 1 just above the plasmon, is looked for only where the plasmon lies under 5 eV.", "The absorption of a small sphere of it in water has no strong, clear peak between 0.5 and 5 eV, but rises to 45 μm² per μm³ by 5 eV. The sphere's plasmon needs ε₁ near −3.5 and a small ε₂.", "From 0.94 eV to 1.24 eV, ε₁ is negative for one polarisation and positive for another, and that is the widest of several such stretches. But to count as hyperbolic it has to be larger in size than ε₂ in both, and no such range is 0.05 eV wide. Within that stretch it comes nearest at 1.12 eV, where ε is 1.2 + 31i along a, −4.0 + 30i along b and 6.2 + 27i along c."]}, "run_times": {"this_property": ["r²SCAN single point with independent-particle optics (8 atoms, 448 k-points, 224-point k-mesh for the optics, 145 bands, k·p interpolation between the k-points): 2.3 min on 4 vCPUs (AMD EPYC)."]}}